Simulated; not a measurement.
{"formula": "Hg3CdF8", "space_group": "Pm-3m", "property": "refractive index and optical absorption", "method": {"name": "r²SCAN by independent particles, moved to HSE06's gap, without excitons, local fields, phonons or spin–orbit coupling", "program": "dft", "known_error": "In our tests on 54 crystals with direct gaps over 1.2 eV, it missed the refractive index measured below the gap by 3% on average, while Abbe numbers were about a quarter too high, and absorption near the edge was often only half the measured."}, "notes": ["If p, d or f levels of Hg form a band edge, spin–orbit coupling mixes them, which can brighten a weak or forbidden transition, though not one that parity forbids.", "The onsets share the error of HSE06's gap. In our tests on 31 oxides and halides of Zn, Cd, Ga, In, Ge, Sn or Sb, HSE06's gap was nearly always narrower than the measured one, by 0.55 eV on average.", "The remaining notes are on the crystal's structure and ground state.", "The gap of a halide in r²SCAN is typically 25 to 35% too narrow, by our tests.", "With spin–orbit coupling a gap in r²SCAN is usually too narrow, so it needn't be nearer the real one than the gap without."], "caution": "Some of these results are doubtful; see the notes after them.", "structure": {"cell": {"a": 5.508}, "sites": [["Hg", "3c", 0, 0.5, 0.5], ["Cd", "1a", 0, 0, 0], ["F", "8g", 0.2459, 0.2459, 0.2459]], "relaxed_in": "r²SCAN", "starting_structure": "a calculated one from the Alexandria database"}, "values": {"refractive_index_at_long_wavelengths": 1.72, "electronic_permittivity": 2.98, "refractive_index_at_589_nm": 1.75, "abbe_number": 33, "onset_of_direct_absorption_at_1_per_μm_eV": 4.0, "onset_above_band_gap_eV": 0.7, "onset_of_direct_absorption_at_10_per_μm_eV": 4.87, "direct_absorption_at_589_nm_per_μm": 0, "efficiency_of_an_ideal_solar_cell_0.5_μm_thick_by_direct_absorption_percent": 0.5}, "ground_state": {"method": "r²SCAN", "program": "dft", "energy_above_hull_meV_per_atom": 2, "magnetic_order": "none"}, "notes_on_the_results": {"notes": ["Every transition is moved up by 1.39 eV, which makes the least direct gap 3.30 eV, as in HSE06. That is also its band gap.", "The transition across r²SCAN's least direct gap, at Γ, is forbidden or nearly so: its Kane energy 2|p|²/m is under 0.01 eV. The first transition at that point whose mean Kane energy is 1 eV or more lies 1.40 eV higher.", "Direct absorption that is under 1 per μm, but can still matter in a thick piece, begins at the least direct gap of 3.30 eV.", "Up to 10 eV, the mean ε₂, smoothed by 0.1 eV, has peaks of 1.6 at 7.2 eV and 2.3 at 8.8 eV.", "Spin–orbit coupling, which is left out, narrows the least direct gap by 0.36 eV, and may move the onsets by as much. A solar cell's efficiency could be far from this one."]}, "run_times": {"this_property": ["HSE06 single point with band energies (12 atoms, 54 k-points, bands at 3 k-points): 13 s on 16 vCPUs (Intel Xeon).", "r²SCAN single point with independent-particle optics (12 atoms, 5×5×5 k-mesh, 105 bands, k·p interpolation between the k-points): 34 s on 4 vCPUs (Intel Xeon).", "r²SCAN single point with independent-particle optics (12 atoms, 5×5×5 k-mesh, 1 k-point for the optics, 18 empty bands): 10 s on 4 vCPUs (Intel Xeon).", "Together these used 6.4 vCPU-minutes."]}}